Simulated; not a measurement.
{"property": "capture of carriers at a defect's level", "host": "wurtzite AlN", "formula": "AlN", "space_group": "P6_3mc", "defect": "B on a site of Al next to Hf on a site of Al", "symbol": "B_Al–Hf_Al", "level": "(+2/+1)", "series": ["Capture at the levels of B_Al–Hf_Al in wurtzite AlN", "Capture at the (+2/+1) level of B_Al in wurtzite AlN, alone and with a neighbouring defect", "Capture at the (+2/+1) level of Hf_Al in wurtzite AlN, alone and with a neighbouring defect"], "method": "Every value is calculated by DFT, and not measured, in our plane-wave PAW DFT code. Each is under its method's name: the screened hybrid HSE06; DD-r²SCAN, which is r²SCAN with a share of 1/ε∞ = 0.236 of unscreened exact exchange; the middle-range hybrid HISS; or plain r²SCAN, whose gap is too narrow. The cell has 160 sites, on r²SCAN's lattice, with one mean-value k-point and smooth cutoffs centred on 480 eV (HSE06 and HISS) and 510 eV (DD-r²SCAN and r²SCAN). Each charge's start came from a search of many sites, shapes and spins in r²SCAN and HSE06, on an earlier build. HSE06 relaxed those starts. To find two states that a downhill path joins, one charge's structure is then given the other charge and relaxed. Each method relaxed both states at those spins, and followed each along the line through the minima, with closed shells kept unpolarised. Lower electronic states were searched for at both minima's structures, and not at the other points. The points take a looser SCF tolerance than the default, which moved a test's energy by under 0.2 meV. Where the carrier leaves its orbital on the defect, the difference of the two curves is extended as a straight line. Levels have Kumagai and Oba's correction (Phys. Rev. B 89, 195205), and count from that method's own band edges. The ions beyond the cell are added, as a second vibration that a point charge displaces, to the relaxation energies, Huang–Rhys factors, light, barriers and cross-sections. Cross-sections follow Alkauskas, Yan and Van de Walle (Phys. Rev. B 90, 075202), on each method's anharmonic curves. All take HSE06's electron–phonon coupling with the bands within 26 meV of the edge, uncorrected for the cell's charge, and a point charge's Sommerfeld factor at HSE06's harmonic mean mass. That analysis is by our own code. There is no spin–orbit coupling, dispersion term, vibrational entropy or narrowing of the gap by vibrations.", "lab_check": {"result": "This kind missed most of the marks that were set before it was compared with measurements. Only its levels passed. The figures are HSE06's, mostly for Si, Ge and GaN, and no gate oxide or silicon nitride was checked.", "levels": "Passed in HSE06 and DD-r²SCAN, and missed in the other two. 55 of 57 were found, and missed by 0.13 eV on average (10% of the gap), and by up to 0.67. DD-r²SCAN's missed by 0.13, HISS's by 0.18 and r²SCAN's by 0.28. Differences within a host missed by 0.14 eV, which is 90% of their mean size, though those over 0.2 eV had the right sign in 93% of pairs. The only three in oxides (Ga₂O₃ and ZnO) were all about 0.4 eV too shallow (34 to 71% of their depth). HSE06's gaps of GaN and AlN are 8% too narrow, and the other hybrids' 5 to 16% too wide. Oxides' gaps may be further off.", "relaxation_energies": "Missed. 20 were too large by 0.17 eV on average (53% of the measured mean), as an offset and not a factor, and the other hybrids' were larger still. In GaN about 0.07 eV of that comes from how the measured ones are defined. Changes within a host were good to 28%, and those over 0.1 eV had the right sign in 96% of pairs. Ten phonon energies were 37% too low, largely as they leave out the ions beyond the cell.", "light": "Missed. All 16 energies were too low, by 0.45 eV on average (17%; DD-r²SCAN's missed by 12% and HISS's by 11%) and by up to 1.3 in ZnO, though changes over 0.2 eV within a host all had the right sign. Ten widths in GaN were within 11% on average, but their order was unreliable.", "cross_sections": "Missed badly. 30 of 44 got a value. The 16 that release under three times their relaxation energy were off by a median factor of 10, and by up to 10⁵. The other 14 were off by a median factor of about 6,000, and by up to 10¹⁰ or more, nearly all too low, as were all 7 at attractive centres.", "barriers": "Missed. The cross-sections' own had a value for only 11, which missed by 0.02 eV on average, or as much as their size. Of the 16 classical barriers on the curves, 8 were under 0.1 eV, and the rest were 0.12 to 2.3 eV. So a high barrier or a small cross-section here doesn't show that the real capture is slow."}, "known_error": "A random sample, of 69 levels of 25 defects, was repeated in HSE06 in a cell about twice as large, at one k-point. In gaps over 2 eV the levels moved by 0.3% of the gap on average, the relaxation energies by 1.5% of their mean and the barriers by 5% of theirs. In narrower gaps those were 1.3%, 7% and 27%, the last mostly in a few cases. Cross-sections typically moved under twofold, but at worst by over 10⁵ (in Ge). By the later, fuller set of those repeats, about one in nine distances between the minima, and one in seven Huang–Rhys factors, moved by 10% or more. Searching 26 crossings in all coordinates changed their barriers by about 20% of their mean, and lowered 5 by over 0.1 eV. In a small cell, VASP's HSE06 repeated 172 sums of the two relaxation energies to 0.3% of their mean in the wider gaps, and to 0.5% in the narrower. In one more it ended in another electronic state, and was 55% higher. A barrier that rests on an extended curve is rough. Searching 61 defects again, with three times the random moves, found a lower state at 7 of their 183 stable charges (4%).", "definitions": "Q is the mass-weighted distance along the straight line from the higher charge's minimum (x = 0) to the lower's (x = 1). A charge's relaxation energy is its energy at the other's structure above its own minimum. Its phonon energy is from the cell's curvature along Q about that minimum, and its Huang–Rhys factor counts the phonons in its relaxation. A barrier on the curves is the least classical energy at which the two states meet, with the carrier at its band's edge. Tunnelling or a crossing off the line can make a real activation energy far lower, and a repulsive centre's field adds to it. Marcus's is (released − λ)²/4λ, for the mean relaxation energy λ, where the two are within twofold. A capture is inverted if it releases more than the final charge's relaxation energy. Light's energies are vertical ones, between the level and that band's edge. They're given where they lie in the gap and both charges keep the carrier on the defect, and don't show that it glows. A width is at half height, for a Gaussian. It takes one vibration along the line for all those in the cell, and so is narrower than they would give wherever soft and stiff ones both take part. A cross-section is for direct capture by many phonons alone, into one final structure, and is the coefficient over √(3kT/m), with the density-of-states mass. It leaves out capture through excited or hydrogen-like states, other vibrations, Auger capture and light, so a real one can be far larger. The carrier is taken to be in its band, though many oxides trap holes by themselves. A host's atom between the sites, with an empty site beside it, has sometimes just swung aside by about 1 Å, with its bonds whole. A small v is a vacancy.", "notes_with_values_in_HSE06_unless_they_name_another_method": ["Some of these results are doubtful; see the notes after them."], "band_gap_eV": {"HSE06": 5.59, "DD-r²SCAN": 6.65, "HISS": 6.62, "r²SCAN": 4.91}, "level_above_valence_band_eV": {"HSE06": 0.22, "DD-r²SCAN": 0.87, "HISS": 0.82, "r²SCAN": -0.25}, "distance_between_the_minima_u½Å": {"HSE06": 3.04, "DD-r²SCAN": 2.99, "HISS": 3.07, "r²SCAN": 2.89}, "longest_move_of_an_atom_Å": {"HSE06": 0.5, "DD-r²SCAN": 0.5, "HISS": 0.51, "r²SCAN": 0.48}, "part_of_each_relaxation_energy_from_ions_beyond_the_cell_eV": 0.2, "states": [{"charge": 2, "net_spin_μB": 1, "structure_in_HSE06": "One B lies 0.60 Å from a 4-fold site of Al, with 3 N at 1.51 Å. One Hf lies on a 4-fold site of Al, with 4 N at 2.01 to 2.09 Å. Those two atoms are 3.18 Å apart.", "relaxation_is_a_rough_one_from_an_extended_curve_in": "HSE06, DD-r²SCAN, HISS and r²SCAN", "relaxation_energy_eV": {"HSE06": 1.69, "DD-r²SCAN": 2.03, "HISS": 2.26, "r²SCAN": 1.29}, "phonon_energy_meV": {"HSE06": 48, "DD-r²SCAN": 50, "HISS": 51, "r²SCAN": 47}, "Huang_Rhys_factor": {"HSE06": 33.0, "DD-r²SCAN": 38.0, "HISS": 42.0, "r²SCAN": 25.0}}, {"charge": 1, "net_spin_μB": 0, "structure_in_HSE06": "One B lies on a 4-fold site of Al, with 4 N at 1.63 to 1.76 Å. One Hf lies on a 4-fold site of Al, with 5 N at 2.02 to 2.78 Å. Those two atoms are 2.97 Å apart.", "relaxation_energy_eV": {"HSE06": 1.1, "DD-r²SCAN": 1.07, "HISS": 1.1, "r²SCAN": 0.98}, "phonon_energy_meV": {"HSE06": 53, "DD-r²SCAN": 48, "HISS": 51, "r²SCAN": 48}, "Huang_Rhys_factor": {"HSE06": 19.0, "DD-r²SCAN": 20.0, "HISS": 20.0, "r²SCAN": 18.0}}], "electron_capture": {"reaction": "B_Al–Hf_Al(+2) + e⁻ → B_Al–Hf_Al(+1)", "centre": "attractive", "energy_released_eV": {"HSE06": 5.37, "DD-r²SCAN": 5.78, "HISS": 5.8, "r²SCAN": 5.15}, "barrier_on_the_curves_eV": {"HSE06": "over 2.5", "DD-r²SCAN": "over 2.5", "HISS": "over 2.5", "r²SCAN": "over 2.5"}, "Marcus's_barrier_eV": {"HSE06": "over 2.5", "DD-r²SCAN": "over 2.5", "r²SCAN": "over 2.5"}, "emitted_light_eV": {"HSE06": 4.28, "DD-r²SCAN": 4.71, "HISS": 4.7, "r²SCAN": 4.17}, "its_width_at_0_K_eV": {"HSE06": 0.46, "DD-r²SCAN": 0.47, "HISS": 0.47, "r²SCAN": 0.45}, "doubts_on_the_cross_section": "In HSE06 the capture releases over three times its relaxation energy, where one vibration gives far too little, and other routes usually take over. An attractive centre often captures much faster through its hydrogen-like states.", "direct_multiphonon_cross_section_at_300_K_cm²": {"HSE06": "under 1e-24", "DD-r²SCAN": "under 1e-24", "HISS": "under 1e-24", "r²SCAN": "under 1e-24"}, "in_HSE06": {"coupling_eV_per_u½Å": 0.046, "coupling_taken_at": "B_Al–Hf_Al(+2)", "Sommerfeld_factor_at_300_K": 22.0}}, "hole_capture": {"reaction": "B_Al–Hf_Al(+1) + h⁺ → B_Al–Hf_Al(+2)", "centre": "repulsive", "energy_released_eV": {"HSE06": 0.22, "DD-r²SCAN": 0.87, "HISS": 0.82, "r²SCAN": -0.25}, "barrier_rests_on_an_extended_curve_in": "DD-r²SCAN", "Marcus's_barrier_eV": {"HSE06": 0.25, "DD-r²SCAN": 0.08, "r²SCAN": 0.42}, "absorbed_light_that_frees_the_carrier_eV": {"HSE06": 1.32, "DD-r²SCAN": 1.94, "HISS": 1.92, "r²SCAN": 0.73}, "direct_multiphonon_cross_section_at_300_K_cm²": {"HSE06": 1.7e-23, "DD-r²SCAN": 1.6e-20, "HISS": 2.8e-21, "r²SCAN": "under 1e-24"}, "its_range_among_the_hybrids_in_decades": 3.0, "in_HSE06": {"coupling_eV_per_u½Å": 0.021, "coupling_taken_at": "B_Al–Hf_Al(+2)", "Sommerfeld_factor_at_300_K": 0.0011, "coefficient_at_300_K_cm³_per_s": 1.6e-16, "cross_section_cm²": {"150 K": "under 1e-24", "450 K": 1.5e-21}, "its_activation_energy_near_300_K_eV": 0.33}}, "agreement_between_methods": {"the_level_lies": {"in the gap's lower half": "HSE06, DD-r²SCAN and HISS", "outside the gap": "r²SCAN"}, "the_lower_barrier_on_the_curves_is": {"the hole's": "HSE06, DD-r²SCAN, HISS and r²SCAN"}, "the_electron's_capture_is": {"inverted": "HSE06, DD-r²SCAN, HISS and r²SCAN"}, "the_hole's_capture_is": {"not inverted": "HSE06, DD-r²SCAN, HISS and r²SCAN"}, "range_of_λ_among_the_hybrids_as_percent_of_its_mean": 19}, "atoms_in_HSE06": {"orbital_that_takes_the_carrier": "By Löwdin's projections at x = 0.4 and one k-point, which can make like atoms differ, it has 60% on N7 (mostly p), and 4% on the half of the atoms that is furthest from the defect.", "bonds_and_near_distances_that_change_most_Å_from_+2_to_+1": ["N7–B1 2.751 → 1.762", "N7–Hf1 2.976 → 2.776", "N1–B1 1.510 → 1.639", "N2–B1 1.512 → 1.631", "N3–B1 1.512 → 1.631", "Al1–N7 1.893 → 1.951"], "columns": "atom | place at x = 0, in Å from the defect's middle | move to x = 1, in Å | moments at x = 0 and 1, in μB | Bader charges likewise", "nearest_atoms": ["B1 | 0.00 -1.15 -1.10 | 0.00 0.47 -0.12 | 0.01 0.00 | 2.24 2.17", "Hf1 | 0.00 1.15 1.10 | 0.00 0.03 0.00 | 0.01 0.00 | 2.41 2.40", "N1 | 0.00 -0.81 0.37 | 0.00 0.06 0.04 | 0.02 0.00 | -2.26 -2.21", "N2 | 1.33 -1.44 -1.75 | 0.03 0.06 -0.02 | 0.01 0.00 | -2.41 -2.39", "N3 | -1.34 -1.44 -1.75 | -0.03 0.06 -0.02 | 0.01 0.00 | -2.41 -2.39", "N4 | -1.66 2.18 0.62 | -0.02 0.01 -0.01 | 0.00 0.00 | -2.26 -2.27", "N5 | 1.66 2.18 0.62 | 0.02 0.01 -0.01 | 0.00 0.00 | -2.26 -2.27", "N6 | 0.00 1.21 3.15 | 0.00 0.01 0.01 | 0.00 0.00 | -2.27 -2.29", "N7 | 0.00 1.50 -1.85 | 0.00 -0.47 0.18 | 0.70 0.00 | -1.76 -2.35", "Al1 | 1.66 2.21 -1.28 | -0.08 -0.10 -0.02 | 0.03 0.00 | 2.48 2.48", "Al2 | 0.00 1.26 -3.78 | 0.00 -0.08 0.11 | 0.03 0.00 | 2.48 2.47"]}, "curves_in_HSE06": {"columns": "x | Q in u½Å | the cell's energy in eV above its own minimum, of B_Al–Hf_Al(+2) | of B_Al–Hf_Al(+1). Brackets mark a point that the curve leaves out, as one charge's electrons are changing their state there or before it, and a dash one that wasn't obtained.", "points": ["-0.98 | -2.99 | 2.597 | 4.679", "-0.72 | -2.19 | 1.399 | 3.251", "-0.48 | -1.45 | 0.604 | 2.194", "-0.24 | -0.74 | 0.155 | 1.444", "0.00 | 0.00 | 0.000 | 0.896", "0.20 | 0.61 | 0.098 | 0.590", "0.40 | 1.22 | 0.365 | 0.374", "0.60 | 1.82 | 0.715 | 0.208", "0.80 | 2.43 | (0.940) | 0.072", "1.00 | 3.04 | (0.883) | 0.000", "1.31 | 3.98 | (1.358) | 0.501", "1.47 | 4.47 | (2.551) | 1.718", "1.54 | 4.67 | (3.483) | 2.664"]}, "host_crystal": {"primitive_cell_Å": ["3.1071 0.0000 0.0000", "-1.5536 2.6908 0.0000", "0.0000 0.0000 4.9789"], "supercell_matrix": [[-4, 0, 0], [1, -2, 2], [2, 5, 0]], "nearest_image_Å": 12.4, "means_over_directions_in_r²SCAN": {"optical_permittivity": 4.24, "static_permittivity": 8.23, "mean_longitudinal_optical_phonon_meV": 113}, "masses_of_one_band_and_valley_in_HSE06": {"electron": {"density_of_states": 0.3, "harmonic_mean": 0.3}, "hole": {"density_of_states": 1.6, "harmonic_mean": 0.64}}}, "notes_on_the_results": {"notes_with_values_in_HSE06_unless_they_name_another_method": ["This B_Al–Hf_Al(+1) lies 0.03 eV above the lowest that was found at that charge. The level between the two charges' lowest states is at 0.20 eV from the valence band's edge.", "In the search for starts this pair at +2 lay above its separated parts at every Fermi level, so there it isn't bound, and would last only while they can't move.", "In HISS the curves leave out one or more points at or between the minima, from where the energy or slope breaks from their trend, so barriers beyond that are less sure.", "In r²SCAN the level lies outside the gap, so one of the two charges would give up its carrier to a band."]}, "run_times": ["HSE06 relaxation and search for lower electronic states in our DFT code, 3 runs (160 atoms): 16 to 32 s each on one H100.", "HSE06 in our DFT code: both charges' relaxations, the points of both curves, and the searches for lower electronic states (160 atoms): 140 s on one H100.", "HSE06 relaxation of the perfect supercell, and band edges in the primitive cell, in our DFT code (160 atoms): 16 s on one H200.", "HSE06 electron–phonon couplings with the band edges in our DFT code (160 atoms): 62 s on one H100.", "DD-r²SCAN in our DFT code: both charges' relaxations, the points of both curves, and the searches for lower electronic states (160 atoms): 153 s on one H100.", "DD-r²SCAN relaxation of the perfect supercell, and band edges in the primitive cell, in our DFT code (160 atoms): 17 s on one H200.", "HISS in our DFT code: both charges' relaxations, the points of both curves, and the searches for lower electronic states (160 atoms): 303 s on one H100.", "HISS relaxation of the perfect supercell, and band edges in the primitive cell, in our DFT code (160 atoms): 34 s on one H200.", "r²SCAN in our DFT code: both charges' relaxations, the points of both curves, and the searches for lower electronic states (160 atoms): 413 s on 32 vCPUs (Intel Xeon 6975P-C).", "r²SCAN relaxation of the perfect supercell, and band edges in the primitive cell, in our DFT code (160 atoms): 12 s on one H200."]}